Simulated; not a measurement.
{"formula": "Cs3PaNp2Se6", "space_group": "C2/m", "property": "Bader charges", "method": {"name": "r²SCAN+rVV10, with Bader's analysis of the density", "program": "our DFT code", "known_error": "In our tests on over 100 crystals, our DFT code's and VASP's mean charges of an element differed by 0.01 e in the median, and by about 0.3 e at most, in perchlorates, where our DFT code's match a calculation with all the electrons."}, "notes": ["A Bader charge is not an oxidation state: in a salt it's usually smaller, and in an alloy it also counts how the atoms share the space.", "Our own script averages the atoms' charges, and gives any maximum of the density on a bond between two like atoms of a non-metal or metalloid to those atoms.", "Electrons between the atoms, as in an electride, count as an atom's unless the density has a maximum there.", "The values leave out spin–orbit coupling.", "The remaining notes are on the crystal's structure and ground state.", "Few compounds of Pa have been made, so a missing competing phase is likelier than usual.", "A partly filled 5f shell has several states in r²SCAN, and a calculation can end in one that is up to 0.1 eV per atom above the lowest, with another gap and another ranking of the magnetic orders.", "The ground state's moments on protactinium and neptunium are the spins alone, without the orbital moments that spin–orbit coupling brings. The real moments on protactinium and neptunium, and their order, may be quite different, or they may vanish.", "r²SCAN puts the filled 5f levels of protactinium and neptunium too high and the empty ones too low, which can close a gap.", "r²SCAN+rVV10 can give a metal moments that are too large, or that the real one lacks, and can choose the wrong order."], "structure": {"cell": {"a": 7.444, "b": 12.879, "c": 8.719, "beta": 106.41}, "sites": [["Cs", "2a", 0, 0, 0], ["Cs", "4g", 0, 0.3317, 0], ["Pa", "2d", 0, 0.5, 0.5], ["Np", "4h", 0, 0.1678, 0.5], ["Se", "4i", 0.2368, 0, 0.6917], ["Se", "8j", 0.2288, 0.3364, 0.6916]], "relaxed_in": "r²SCAN+rVV10", "starting_structure": "a calculated one from the Alexandria database"}, "values": {"mean_charges_e": {"Cs": 0.75, "Pa": 2.01, "Np": 1.74, "Se": -1.29}, "mean_basin_volumes_Å3": {"Cs": 37.6, "Pa": 22.6, "Np": 23.0, "Se": 36.6}}, "ground_state": {"method": "r²SCAN+rVV10", "program": "our DFT code", "energy_above_hull_meV_per_atom": 5, "magnetic_order": "antiferromagnetic"}, "run_times": {"this_property": ["Our DFT code, r²SCAN+rVV10 single point with Bader charges, with its SCF unconverged (24 atoms, 147 k-points, spin-polarised): 10 min on 16 vCPUs (Intel Xeon).", "Our DFT code, r²SCAN+rVV10 single point with Bader charges (24 atoms, 147 k-points, spin-polarised): 23 min on 32 vCPUs (Intel Xeon).", "Together these used 15 vCPU-hours."]}}